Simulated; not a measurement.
{"formula": "Cs2NpF8", "space_group": "I4/mmm", "property": "Mössbauer parameters", "of": {"nucleus": "237Np"}, "method": {"name": "r²SCAN", "program": "dft", "known_error": "In our tests its isomer shifts missed 6 measured ones by 6 mm/s on average, of a range of 92."}, "notes": ["The parameters are for atoms at rest. They are calculated with harder PAW data than usual. Velocities are for the γ ray of 59.54 keV. They are calculated without the U, on the structure and in the magnetic order that r²SCAN+U gave. The coupling is eQVzz, for the ground level's tabulated quadrupole moment Q of +3886 mb (Stone, IAEA, INDC(NDS)-0833, 2021).", "The isomer shift is against NpAl₂, from the density at the nucleus by a straight line that is fitted to the measured shifts of 6 sites. So few sites, of which only one is in a metal, make the known error itself unsure. The one of Np(VI) was missed by 16 mm/s when it was left out of the fit. We haven't compared this nucleus's calculated couplings with measured ones.", "Spin–orbit coupling is left out, which can move the gradients at and beside Np. In our tests it moved some heavy elements' by next to nothing, and Bi's in Bi₂Se₃ by over half.", "The gradients are those of the magnetic state, whose order, uneven filling of the orbitals or slight distortion can give a site a gradient or an asymmetry that the structure's symmetry forbids.", "The line was fitted to shifts from −57 to +35 mm/s, so one outside that range may be further off.", "The remaining notes are on the crystal's structure and ground state.", "The ground state's moments on neptunium are the spins alone, without the orbital moments that spin–orbit coupling brings. The real moments on neptunium, and their order, may be quite different, or they may vanish.", "With spin–orbit coupling a gap in r²SCAN+U is usually too narrow, so it needn't be nearer the real one than the gap without.", "r²SCAN+U can choose the wrong magnetic order, or give one to a crystal that really has none."], "caution": "The crystal's structure or ground state is in some doubt; see the notes after the results.", "values": {"sites": {"Np": {"isomer_shift_mm_per_s": -58, "quadrupole_coupling_mm_per_s": null}}}, "structure": {"cell": {"a": 7.063, "c": 11.176}, "sites": [["Cs", "4d", 0, 0.5, 0.25], ["Np", "2a", 0, 0, 0], ["F", "16m", 0.1733, 0.1733, 0.1091]], "relaxed_in": "r²SCAN+U (U = 1 eV on Np)", "starting_structure": "a guess, made by putting other elements into another crystal's structure, and relaxing or resizing it with learned potentials"}, "ground_state": {"method": "r²SCAN+U", "program": "dft", "energy_above_hull_meV_per_atom": 0, "magnetic_order": "ferromagnetic", "kind_of_order_is_decided_in_this_method": false}, "notes_on_the_results": {"notes": ["At Np the calculation gives a quadrupole coupling eQVzz of +8.05 mm/s, from Vzz = +4.11 along c and η = 0, with Vzz in 10²¹ V/m².", "No quadrupole coupling is given as a value, since the f shell may be partly filled, and this calculation can't be relied on for which of its orbitals are filled.", "No hyperfine field is given, since at Np it usually comes mostly from the 5f electrons' orbital moment, which needs spin–orbit coupling.", "The remaining notes are on the crystal's structure and ground state.", "The magnetic order is undecided, since the lowest states are too close to rank with confidence. The spins lie 7.1 Å or more apart and hardly couple, so they would be paramagnetic at all but the lowest temperatures.", "The gap depends on the order: in r²SCAN+U and on the same k-points, another state, with opposed spins and no net moment, has a gap that is 0.07 eV wider.", "The electrons with a U may settle in several states, and this is the lowest that a search found in this cell."]}, "run_times": {"this_property": ["r²SCAN single point, 2 runs (11 atoms, spin-polarised): 29 s (32 k-points) and 55 s (128 k-points) on 4 vCPUs (Intel Xeon).", "r²SCAN single point with electric field gradients (11 atoms, 128 k-points, spin-polarised, 800 eV cutoff): 2.2 min on 4 vCPUs (Intel Xeon).", "Together these used 14 vCPU-minutes."]}}